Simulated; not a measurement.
{"formula": "Ti7TaC8", "space_group": "Fm-3m", "property": "core-level shift in X-ray photoemission", "of": {"line": "Ta 4f", "reference": "tantalum, in space group 229"}, "method": {"name": "r²SCAN without spin–orbit coupling, with a core electron lifted to the Fermi level on one atom in a supercell of 64 atoms, and the valence electrons relaxed (ΔSCF). Our own script subtracts the reference crystal's result", "program": "VASP 6.6.1", "known_error": "In our tests on 43 lines of metals it missed the measured shifts by 0.3 eV on average, and Pd's and Pt's in intermetallics were about 0.6 too high."}, "notes": ["A positive shift is a higher binding energy than the reference's. The initial-state part is from the level's depth in the ground state, and the screening part is positive where the hole is screened less well than in the reference. Satellites, vibrations and surfaces are left out.", "The level's depth is from the crystal's own cell, and the screening part from two runs of the supercell with the same settings, with the hole and without. There the hole's atom is a species of its own, and the others may have softer PAW files.", "The reference was calculated at its measured structure."], "values": {"binding_energy_from_the_fermi_level_eV": 23.05, "binding_energy_shift_eV": 1.45, "initial_state_part_eV": 0.93, "screening_part_eV": 0.52, "counted_from": "the Fermi level", "reference_counted_from": "the Fermi level"}, "structure": {"cell": {"a": 8.693}, "sites": [["Ti", "4a", 0, 0, 0], ["Ti", "24d", 0, 0.25, 0.25], ["Ta", "4b", 0.5, 0.5, 0.5], ["C", "8c", 0.25, 0.25, 0.25], ["C", "24e", 0.2489, 0, 0]], "relaxed_in": "r²SCAN", "starting_structure": "an ordered model of a disordered alloy, made by putting other elements into a structure from the Materials Project or the Crystallography Open Database and relaxing it with the learned potential PET-OMat"}, "ground_state": {"method": "r²SCAN", "program": "our DFT code", "energy_above_hull_meV_per_atom": 0, "magnetic_order": "none"}, "run_times": {"this_property": ["VASP, r²SCAN ground state with its core levels, 2 runs: 19 s (1 atom, 23×23×23 k-mesh) and 1.8 min (16 atoms, 8×8×8 k-mesh) on 16 vCPUs (AMD EPYC).", "VASP, r²SCAN ΔSCF core-level binding energy from a ground state and a core-hole run, 2 runs: 5.0 min (27 atoms, 4×4×4 k-mesh) and 6.4 min (64 atoms, 32 k-points) on 16 vCPUs.", "Together these used 3.6 vCPU-hours.", "Its runs, timed or not, include those on its reference."]}}